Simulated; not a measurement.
{"formula": "SrS2", "space_group": "I4/mcm", "property": "point defect", "of": {"defect": "F on S's site"}, "method": {"name": "HSE06 supercell at one k-point, with the atoms held where r²SCAN left them after a search in PBEsol, and corrected for its size", "program": "VASP 6.6.1, with our DFT code for the band gap and the permittivities, and pydefect 0.10.1 for the correction", "known_error": "Twenty donors' levels were 0.13 eV from measured ones on average, but the eight deeper than 0.1 eV were 0.3 off and the worst 1.2; it binds localised holes less deeply than our study in r²SCAN, by up to 2 eV in the widest gaps."}, "notes": ["Charges from +1 to −1 were calculated, in a supercell of 48 atoms whose images lie 11.6 Å apart. There, at one mean-value k-point, away from Γ, VASP relaxed ten defect structures with PBEsol, and then, with r²SCAN, the best at each charge that the defect held. A relaxation stops, often at its first step in the second functional, once it is predicted to gain under 4 meV more in the first or 8 meV in the second, and that gain is counted. One that runs out of steps may have up to 50 meV left. The size correction (after Kumagai and Oba) uses a static permittivity of 9.2 to 9.5 by axis.", "Only the nearest neighbours are listed, so longer bonds may be left out.", "The remaining notes are on the crystal's structure and ground state.", "The measured crystal that matches it was made under high pressure, and may be only metastable at normal pressure.", "The gap in r²SCAN is typically 20 to 30% too narrow, by our tests."], "caution": "Some of these results are doubtful; see the notes after them.", "values": {"host_band_gap_eV": 2.35, "stable_charges": [0, -1], "further_charges_may_be_stable": true, "transition_levels": [{"charges": "0/-1", "above_valence_band_eV": null, "below_conduction_band_eV": null}]}, "structure": {"cell": {"a": 6.128, "c": 7.683}, "sites": [["Sr", "4a", 0, 0, 0.25], ["S", "8h", 0.1218, 0.6218, 0]], "relaxed_in": "r²SCAN", "starting_structure": "a measured one from the Crystallography Open Database"}, "ground_state": {"method": "r²SCAN", "program": "our DFT code", "energy_above_hull_meV_per_atom": 22, "magnetic_order": "none"}, "notes_on_the_results": {"notes": ["VASP then ran HSE06 on two of the defect's structures and on the perfect cell, with the atoms held. Those are the states that were stable in r²SCAN or might become so, and the hybrid hasn't tested any other charge. The valence-band top is the perfect cell's highest level, moved by r²SCAN's step from its k-point to the true top, and the gap of 2.4 eV is HSE06's by our DFT code.", "As the Fermi level rises through the gap, the defect's charge goes from 0 to −1. (0/−1) isn't settled: at a charge of 0, the study in r²SCAN, with self-interaction taken out, traps its hole, and the hybrid binds it less than that study does, and by under 0.6 eV if at all, on a structure from that study. It isn't known whether the defect can turn positive.", "Counting from the valence-band top, the study from r²SCAN's energies, in the same gap, has (0/−1) at 0.31 eV. That study's energy at a charge of 0 isn't plain r²SCAN's, whose self-interaction tends to spread a carrier. The trapped hole's energy is taken from its orbital, as calculated in the same structure without that carrier.", "At a charge of −1, it has 2 Sr at 2.30 Å, where S had 1 S at 2.11 Å (of which 1 S is now 3.02 Å away), and lies 1.2 Å off the site.", "With self-interaction taken out, the study in r²SCAN traps a hole 0.31 eV from the valence-band top, at a charge of 0. Methods can differ by half an eV or more on such a carrier, even on one structure.", "These further numbers aren't settled. A state at a charge of 0 isn't counted, since a carrier is bound less than in r²SCAN with its self-interaction taken out. If it is counted, then by HSE06's own states, at 0 and −1, (0/−1) lies 0.13 eV above the valence-band top.", "No starting structure put a second hole into the first one's distortion, so a state with two may lie lower than any here, which would deepen its level or add one.", "The remaining notes are on the crystal's structure and ground state.", "Only estimates put some other structures of this formula higher, so one may still be lower. They rest partly on a stored DFT result in ABINIT's r²SCAN, shifted by a fit to the scale of our DFT code's r²SCAN, and partly on a structure that a learned potential relaxed, and DFT didn't."]}, "run_times": {"this_property": ["Our DFT code, r²SCAN single point (6 atoms, 75 k-points): 6 s on 4 vCPUs (Intel Xeon Platinum 8259CL).", "Our DFT code, HSE06 single point with band energies (6 atoms, 75 k-points, bands at 4 k-points): 20 s on 16 vCPUs (Intel Xeon).", "Our DFT code, r²SCAN single point with band energies (6 atoms, 5×5×5 k-mesh, bands at 4 k-points): 7 s on 4 vCPUs (Intel Xeon).", "Our DFT code, r²SCAN DFPT Γ-point phonons, permittivity and Born charges with their ground state (6 atoms, 5×5×5 k-mesh, further k-points of its own for the field's response): 10 s on 16 vCPUs (AMD EPYC).", "pydefect, finite-size charge corrections, 20 runs: 1 to 4 s each on 4 vCPUs, summing to 51 s.", "Its runs, timed or not, include those on the perfect crystal, and the semilocal search for the defect's structures."]}}